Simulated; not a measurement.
{"formula": "GeSb4Se7", "space_group": "P-3m1", "property": "relaxed structure and formation energy", "method": {"name": "r²SCAN+rVV10", "program": "dft", "known_error": "On layered crystals in our tests, it missed measured formation enthalpies by 0.08 eV per atom and volumes by 1.9% on average. Its competing phases and elements may have used one too. Put on one zero, their energies agreed within 0.13 meV per atom in nine of ten, but about one magnetic run in fifty ended in another state."}, "notes": ["A learned potential took the relaxation's first steps, and DFT finished it. No distortion of lower symmetry was looked for, except any that an order of spins or orbitals brings, so the crystal may be unstable against one.", "The values with spin–orbit coupling rest on a further run, with no atom moved. All the others leave it out.", "The hull is built from a list of measured and predicted phases of these elements, in the same method. Most of those were relaxed by a learned potential and then loosely by DFT, which in a few left the potential's cell as it was.", "A label such as Sb1 counts that element's sites, in the structure's order.", "The formation energy is relative to diamond Ge, rhombohedral Sb and trigonal Se.", "Our list of phases has no other structure of this formula, so none was compared.", "Its two gaps alone don't show whether spin–orbit coupling has inverted the bands."], "caution": "Some of these results are doubtful; see the notes after them.", "values": {"formation_energy_eV_per_atom": -0.256, "energy_above_hull_meV_per_atom": 25, "cohesive_energy_eV_per_atom": 3.1, "band_gap_eV": 0.23, "gap_is_direct": true, "least_direct_gap_eV": 0.23, "density_g_per_cm3": 5.85, "volume_Å3_per_atom": 26.29, "magnetic_order": "none", "formation_energy_with_spin_orbit_eV_per_atom": -0.248, "band_gap_with_spin_orbit_eV": 0.13, "least_direct_gap_with_spin_orbit_eV": 0.13, "dimensions_of_bonding": 2, "is_polar": false, "nearest_neighbours_Å": {"Sb–Se": 2.79, "Ge–Se": 2.81}, "neighbours": {"Ge": "6 Se at 2.81 Å [GeSe₆ octahedron]", "Sb1 and Sb2": "6 Se at 2.79 to 3.00 Å [SbSe₆ octahedron, angles 84 to 92°]", "Se1": "6 Sb at 2.99 Å", "Se2 and Se3": "3 Sb at 2.79 Å", "Se4": "3 Ge at 2.81 Å and 3 Sb at 3.00 Å"}, "lowest_mixture_of_other_formulas": [{"formula": "Sb2Se3", "space_group": "Pnma", "share_of_atoms": 0.833, "formation_energy_eV_per_atom": -0.289, "structure_is_from": "the Materials Project"}, {"formula": "GeSe", "space_group": "R-3m", "share_of_atoms": 0.167, "formation_energy_eV_per_atom": -0.242, "structure_is_from": "Alexandria"}], "energy_above_that_mixture_meV_per_atom": 25}, "structure": {"cell": {"a": 4.017, "c": 22.573}, "sites": [["Ge", "1a", 0, 0, 0], ["Sb", "2d", "1/3", "2/3", 0.1544], ["Sb", "2d", "1/3", "2/3", 0.4166], ["Se", "1b", 0, 0, 0.5], ["Se", "2c", 0, 0, 0.2228], ["Se", "2d", "1/3", "2/3", 0.6521], ["Se", "2d", "1/3", "2/3", 0.9298]], "relaxed_in": "r²SCAN+rVV10", "before_relaxation": {"source": "a calculated one from the Alexandria database", "space_group": "P-3m1", "cell": {"a": 4.061, "c": 23.519}, "sites": [["Ge", "1a", 0, 0, 0], ["Sb", "2d", "1/3", "2/3", 0.1499], ["Sb", "2d", "1/3", "2/3", 0.4195], ["Se", "1b", 0, 0, 0.5], ["Se", "2c", 0, 0, 0.2159], ["Se", "2d", "1/3", "2/3", 0.647], ["Se", "2d", "1/3", "2/3", 0.9314]]}}, "notes_on_the_results": {"notes": ["With a gap as narrow as this crystal's, r²SCAN+rVV10 can put the wrong valley lowest, as it does in Ge.", "Through its 6 Se, Ge shares edges with 6 Ge and 6 Sb, and corners with 6 Sb. Through its 6 Se, Sb1 shares edges with 3 Ge and 6 Sb, and corners with 3 Ge. Through its 6 Se, Sb2 shares edges with 9 Sb, and corners with 3 Sb (Sb–Se–Sb 180°).", "The strongest bonds, judged by their lengths, form layers, and the shortest contact between those is Se–Se at 3.66 Å.", "The GeSe in the mixture lies 29 meV per atom below a measured form, which is in space group Pnma (COD 1528768).", "The relaxed crystal is itself among the listed phases, one built by analogy with a form of GeSb₄Te₇.", "No moments survive from a start with parallel spins.", "The band gap is direct, at A.", "In r²SCAN+rVV10, a gap as narrow as this crystal's is often half the real one, or less."]}, "run_times": {"relaxation_and_ground_state": ["The learned potential PET-MAD, first guess at the structure, which DFT may not use (12 atoms): 13 s on 4 vCPUs (AMD EPYC).", "r²SCAN+rVV10 single point, 4 runs (12 atoms, 36 k-points): from 7 s (light settings) to 14 s (spin-polarised) on 4 vCPUs (AMD EPYC), summing to 39 s.", "r²SCAN+rVV10 relaxation, 2 runs (12 atoms): 9 s (98 k-points, 6 steps) and 10 s (162 k-points, 4 steps) on 16 vCPUs (AMD EPYC).", "r²SCAN+rVV10 single point with band energies, 2 runs (12 atoms, 144 k-points): 8 s (bands at 20 k-points) and 11 s (bands at 71 k-points) on 16 vCPUs (AMD EPYC).", "r²SCAN+rVV10 single point with band energies (12 atoms, 144 k-points, bands at 3 k-points): 10 s on 4 vCPUs (AMD EPYC).", "r²SCAN+rVV10+SOC single point with band energies, 2 runs (12 atoms, 36 k-points): 10 s (bands at 7 k-points) and 24 s (with a search for the band edges over many further k-points) on 16 vCPUs (AMD EPYC).", "Together these used 23 vCPU-minutes."]}}